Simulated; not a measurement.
{"formula": "Ba3SiS5", "space_group": "Pnma", "property": "Raman spectrum", "method": {"name": "harmonic modes at Γ, from force constants by displacements in r²SCAN+rVV10, and Born charges and Raman tensors by perturbation theory in r²SCAN, with Placzek's formula for a powder's areas at 532 nm and 300 K, off resonance", "program": "The DFT code, with our own scripts for the modes, their symmetries and their areas", "known_error": "In our tests on 40 insulators, half of 110 measured Raman lines were met within 1.4%, and nine in ten within 7%; the line of largest area was the one that is measured strongest in 8 of 10 crystals (whose spectra we took from memory), and no efficiency was set against a measured one."}, "notes": ["Strongest means of largest area. Widths aren't calculated, and a narrow line may stand taller.", "Only a few kinds of bond are examined in naming a mode's motion, so it may also stretch others.", "The remaining notes are on the crystal's structure and ground state.", "The gap in r²SCAN+rVV10 is typically 20 to 30% too narrow, by our tests."], "structure": {"cell": {"a": 11.941, "b": 9.478, "c": 8.545}, "sites": [["Ba", "4c", 0.0225, 0.25, 0.1128], ["Ba", "8d", 0.1815, 0.0193, 0.5763], ["Si", "4c", 0.4024, 0.25, 0.8062], ["S", "4c", 0.2266, 0.25, 0.8497], ["S", "4c", 0.2664, 0.25, 0.3178], ["S", "4c", 0.4946, 0.25, 0.0161], ["S", "8d", 0.0554, 0.5644, 0.1851]], "relaxed_in": "r²SCAN+rVV10", "starting_structure": "a measured one from the Crystallography Open Database"}, "values": {"lines_allowed_by_symmetry": 54, "strongest_line_cm-1": 421, "strongest_line_percent_of_area": 33, "strongest_line_efficiency_1e-9_per_cm_per_sr": 280, "total_efficiency_1e-9_per_cm_per_sr": 850, "lines": [{"frequency_cm-1": 47, "symmetry": "Ag", "area_percent_of_strongest": null, "kinetic_energy_and_motion": "Ba 92%"}, {"frequency_cm-1": 54, "symmetry": "B1g", "area_percent_of_strongest": 2, "kinetic_energy_and_motion": "Ba 97%"}, {"frequency_cm-1": 55, "symmetry": "B3g", "area_percent_of_strongest": 2, "kinetic_energy_and_motion": "Ba 73%, S 24%"}, {"frequency_cm-1": 59, "symmetry": "B2g", "area_percent_of_strongest": 6, "kinetic_energy_and_motion": "Ba 90%"}, {"frequency_cm-1": 60, "symmetry": "B3g", "area_percent_of_strongest": "<1", "kinetic_energy_and_motion": "Ba 74%, S 25%"}, {"frequency_cm-1": 66, "symmetry": "Ag", "area_percent_of_strongest": 5, "kinetic_energy_and_motion": "Ba 84%"}, {"frequency_cm-1": 68, "symmetry": "B2g", "area_percent_of_strongest": "<1", "kinetic_energy_and_motion": "Ba 79%, S 19%"}, {"frequency_cm-1": 72, "symmetry": "B1g", "area_percent_of_strongest": "<1", "kinetic_energy_and_motion": "Ba 82%, S 16%"}, {"frequency_cm-1": 72, "symmetry": "B3g", "area_percent_of_strongest": 4, "kinetic_energy_and_motion": "Ba 88%"}, {"frequency_cm-1": 74, "symmetry": "Ag", "area_percent_of_strongest": 6, "kinetic_energy_and_motion": "Ba 87%"}, {"frequency_cm-1": 78, "symmetry": "Ag", "area_percent_of_strongest": 1, "kinetic_energy_and_motion": "Ba 65%, S 28%"}, {"frequency_cm-1": 81, "symmetry": "B1g", "area_percent_of_strongest": "<1", "kinetic_energy_and_motion": "Ba 98%"}, {"frequency_cm-1": 84, "symmetry": "Ag", "area_percent_of_strongest": 16, "kinetic_energy_and_motion": "Ba 92%"}, {"frequency_cm-1": 84, "symmetry": "B2g", "area_percent_of_strongest": "<1", "kinetic_energy_and_motion": "Ba 92%"}, {"frequency_cm-1": 93, "symmetry": "B1g", "area_percent_of_strongest": "<1", "kinetic_energy_and_motion": "Ba 82%"}, {"frequency_cm-1": 98, "symmetry": "B3g", "area_percent_of_strongest": "<1", "kinetic_energy_and_motion": "Ba 87%"}, {"frequency_cm-1": 99, "symmetry": "B2g", "area_percent_of_strongest": 1, "kinetic_energy_and_motion": "Ba 87%"}, {"frequency_cm-1": 110, "symmetry": "B2g", "area_percent_of_strongest": 3, "kinetic_energy_and_motion": "Ba 83%"}, {"frequency_cm-1": 114, "symmetry": "B3g", "area_percent_of_strongest": 1, "kinetic_energy_and_motion": "S 82%, Ba 18%"}, {"frequency_cm-1": 118, "symmetry": "Ag", "area_percent_of_strongest": 2, "kinetic_energy_and_motion": "S 52%, Ba 39%"}, {"frequency_cm-1": 119, "symmetry": "B1g", "area_percent_of_strongest": "<1", "kinetic_energy_and_motion": "S 86%; turns SiS₄ groups"}, {"frequency_cm-1": 127, "symmetry": "B3g", "area_percent_of_strongest": 1, "kinetic_energy_and_motion": "S 75%, Ba 25%; turns SiS₄ groups"}, {"frequency_cm-1": 129, "symmetry": "B2g", "area_percent_of_strongest": "<1", "kinetic_energy_and_motion": "S 63%, Ba 27%"}, {"frequency_cm-1": 134, "symmetry": "B1g", "area_percent_of_strongest": "<1", "kinetic_energy_and_motion": "S 94%; turns SiS₄ groups"}, {"frequency_cm-1": 135, "symmetry": "Ag", "area_percent_of_strongest": 4, "kinetic_energy_and_motion": "S 70%, Ba 23%"}, {"frequency_cm-1": 139, "symmetry": "B3g", "area_percent_of_strongest": "<1", "kinetic_energy_and_motion": "S 77%, Ba 22%"}, {"frequency_cm-1": 144, "symmetry": "Ag", "area_percent_of_strongest": 2, "kinetic_energy_and_motion": "S 96%; turns SiS₄ groups"}, {"frequency_cm-1": 144, "symmetry": "B2g", "area_percent_of_strongest": "<1", "kinetic_energy_and_motion": "S 69%, Ba 19%; shifts SiS₄ groups"}, {"frequency_cm-1": 145, "symmetry": "B1g", "area_percent_of_strongest": 2, "kinetic_energy_and_motion": "S 84%"}, {"frequency_cm-1": 154, "symmetry": "Ag", "area_percent_of_strongest": 5, "kinetic_energy_and_motion": "S 88%"}, {"frequency_cm-1": 159, "symmetry": "B2g", "area_percent_of_strongest": "<1", "kinetic_energy_and_motion": "S 84%; turns SiS₄ groups"}, {"frequency_cm-1": 166, "symmetry": "B3g", "area_percent_of_strongest": 1, "kinetic_energy_and_motion": "S 83%; shifts SiS₄ groups"}, {"frequency_cm-1": 173, "symmetry": "B2g", "area_percent_of_strongest": 9, "kinetic_energy_and_motion": "S 90%"}, {"frequency_cm-1": 177, "symmetry": "B1g", "area_percent_of_strongest": "<1", "kinetic_energy_and_motion": "S 84%"}, {"frequency_cm-1": 182, "symmetry": "Ag", "area_percent_of_strongest": 7, "kinetic_energy_and_motion": "S 93%"}, {"frequency_cm-1": 196, "symmetry": "B2g", "area_percent_of_strongest": 22, "kinetic_energy_and_motion": "S 97%; bends SiS₄ groups"}, {"frequency_cm-1": 202, "symmetry": "B1g", "area_percent_of_strongest": 10, "kinetic_energy_and_motion": "S 97%; bends SiS₄ groups"}, {"frequency_cm-1": 209, "symmetry": "B3g", "area_percent_of_strongest": "<1", "kinetic_energy_and_motion": "S 97%; bends SiS₄ groups"}, {"frequency_cm-1": 210, "symmetry": "Ag", "area_percent_of_strongest": 17, "kinetic_energy_and_motion": "S 96%; bends SiS₄ groups"}, {"frequency_cm-1": 214, "symmetry": "B2g", "area_percent_of_strongest": "<1", "kinetic_energy_and_motion": "S 93%"}, {"frequency_cm-1": 250, "symmetry": "B2g", "area_percent_of_strongest": 1, "kinetic_energy_and_motion": "S 84%; bends SiS₄ groups"}, {"frequency_cm-1": 254, "symmetry": "Ag", "area_percent_of_strongest": 13, "kinetic_energy_and_motion": "S 80%, Si 19%; bends SiS₄ groups"}, {"frequency_cm-1": 257, "symmetry": "Ag", "area_percent_of_strongest": 22, "kinetic_energy_and_motion": "S 81%, Si 18%; bends SiS₄ groups"}, {"frequency_cm-1": 264, "symmetry": "B2g", "area_percent_of_strongest": 8, "kinetic_energy_and_motion": "S 85%; bends SiS₄ groups"}, {"frequency_cm-1": 266, "symmetry": "B3g", "area_percent_of_strongest": 7, "kinetic_energy_and_motion": "S 79%, Si 18%; bends SiS₄ groups"}, {"frequency_cm-1": 272, "symmetry": "B1g", "area_percent_of_strongest": 2, "kinetic_energy_and_motion": "S 83%; bends SiS₄ groups"}, {"frequency_cm-1": 421, "symmetry": "Ag", "area_percent_of_strongest": 100, "kinetic_energy_and_motion": "S 97%; stretches Si–S symmetrically"}, {"frequency_cm-1": 423, "symmetry": "B2g", "area_percent_of_strongest": "<1", "kinetic_energy_and_motion": "S 98%; stretches Si–S symmetrically"}, {"frequency_cm-1": 518, "symmetry": "Ag", "area_percent_of_strongest": 6, "kinetic_energy_and_motion": "Si 59%, S 41%; stretches Si–S antisymmetrically"}, {"frequency_cm-1": 538, "symmetry": "B2g", "area_percent_of_strongest": 3, "kinetic_energy_and_motion": "Si 61%, S 39%; stretches Si–S antisymmetrically"}, {"frequency_cm-1": 540, "symmetry": "Ag", "area_percent_of_strongest": 4, "kinetic_energy_and_motion": "Si 61%, S 38%; stretches Si–S antisymmetrically"}, {"frequency_cm-1": 542, "symmetry": "B2g", "area_percent_of_strongest": "<1", "kinetic_energy_and_motion": "Si 61%, S 39%; stretches Si–S antisymmetrically"}, {"frequency_cm-1": 563, "symmetry": "B1g", "area_percent_of_strongest": "<1", "kinetic_energy_and_motion": "Si 63%, S 37%; stretches Si–S antisymmetrically"}, {"frequency_cm-1": 564, "symmetry": "B3g", "area_percent_of_strongest": 1, "kinetic_energy_and_motion": "Si 64%, S 36%; stretches Si–S antisymmetrically"}], "optical_modes_by_where_symmetry_allows_them": {"Raman": "16Ag + 11B1g + 16B2g + 11B3g", "infrared": "15B1u + 10B2u + 15B3u", "neither Raman nor infrared": "11Au"}, "mean_electronic_permittivity": 4.79}, "ground_state": {"method": "r²SCAN+rVV10", "program": "dft", "energy_above_hull_meV_per_atom": 0, "magnetic_order": "none"}, "notes_on_the_results": {"notes": ["Its lines under 50 cm⁻¹ aren't counted among the strongest, in the shares or in the efficiencies. They lie close to the laser's own line, and their areas go nearly as the inverse square of an unsure frequency. As calculated, and in percent of the strongest line above 50 cm⁻¹, the area is 9 at 47 cm⁻¹.", "In the vibration at 421 cm⁻¹, with the largest move of an atom taken as 0.1 Å, the first-order changes of length include +0.07 to +0.13 Å for Si–S (2.10 to 2.13 Å long, and changing most at 2.13) and −0.09 to +0.02 Å for Ba–S (3.07 to 3.51 Å long, and changing most at 3.32).", "For the three strongest lines above 50 cm⁻¹, the sites with at least 15% of the kinetic energy are: S4 (47%), S1 (30%) and S3 (20%) in the Ag line at 421 cm⁻¹; S4 (31%), S3 (27%), S1 (22%) and Si (18%) in the Ag line at 257 cm⁻¹; S4 (30%), S2 (27%), S3 (21%) and S1 (18%) in the B2g line at 196 cm⁻¹. An element's sites are numbered in the structure's order.", "A separate calculation of its harmonic spectrum, by frozen waves, found no imaginary mode at its own wavevectors."]}, "run_times": {"this_property": ["r²SCAN+rVV10 finite-difference Γ-point phonons with their ground state (36 atoms, 12 k-points): 5.0 min on 16 vCPUs (AMD EPYC).", "r²SCAN DFPT permittivity and Born charges with their ground state (36 atoms, 12 k-points, further k-points of its own for the field's response): 47 s on 16 vCPUs (AMD EPYC).", "r²SCAN DFPT Raman tensors and χ⁽²⁾ with their ground state (36 atoms, 2×2×2 k-mesh, 18-point k-mesh for the density and further k-points of its own for the field's response): 4.6 min on 16 vCPUs (AMD EPYC).", "Together these used 2.8 vCPU-hours."]}}